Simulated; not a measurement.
{"formula": "C6H3ONCl4", "space_group": "P-1", "property": "band gap", "method": {"name": "HSE06, without phonons or spin–orbit coupling, but for the values that name the coupling", "program": "dft", "known_error": ""}, "notes": ["HSE06's band edges were sought on its k-mesh, at points where the ground state's bands lie at or near their edges, and where its own levels pointed to a narrower gap. So a place that symmetry doesn't fix is usually taken from those bands, and is only rough.", "Coordinates of k are in the reciprocal axes of the conventional cell."], "structure": {"cell": {"a": 6.058, "b": 8.427, "c": 9.099, "alpha": 91.36, "beta": 106.98, "gamma": 96.35}, "sites": [["C", "2i", 0.0091, 0.1028, 0.2485], ["C", "2i", 0.091, 0.9561, 0.2845], ["C", "2i", 0.1116, 0.1711, 0.1423], ["C", "2i", 0.2437, 0.9364, 0.1977], ["C", "2i", 0.3899, 0.6652, 0.2773], ["C", "2i", 0.3797, 0.8137, 0.1774], ["H", "2i", 0.0448, 0.8751, 0.3635], ["H", "2i", 0.0927, 0.2832, 0.0883], ["H", "2i", 0.3516, 0.0886, 0.0417], ["O", "2i", 0.4949, 0.8219, 0.0869], ["N", "2i", 0.2509, 0.0695, 0.1134], ["Cl", "2i", 0.1076, 0.5798, 0.277], ["Cl", "2i", 0.1862, 0.8137, 0.6798], ["Cl", "2i", 0.4376, 0.2656, 0.5326], ["Cl", "2i", 0.476, 0.4825, 0.7938]], "relaxed_in": "r²SCAN+rVV10", "starting_structure": "a measured one from the Crystallography Open Database"}, "values": {"band_gap_eV": 3.15, "gap_type": "indirect", "valence_top_at": "zone-boundary point k = (0, 0.5, 0)", "conduction_bottom_at": "zone-boundary point k = (−0.5, 0.5, 0.5)", "least_direct_gap_eV": 3.35, "least_direct_gap_at": "near k = (−0.1, 0.04, 0.29)", "band_gap_with_spin_orbit_eV": 3.15}, "ground_state": {"method": "r²SCAN+rVV10", "program": "dft", "energy_above_hull_meV_per_atom": 235, "band_gap_eV": 2.39, "magnetic_order": "none"}, "notes_on_the_results": {"notes": ["Spin–orbit coupling doesn't change the gap in r²SCAN on this structure, and so is taken not to change HSE06's."]}, "run_times": {"this_property": ["HSE06 single point with band energies (30 atoms, 24 k-points, bands at 5 k-points): 29 s on 32 vCPUs (Intel Xeon).", "r²SCAN single point, 2 runs (30 atoms): 8 s (24 k-points) and 16 s (96 k-points) on 16 vCPUs (Intel Xeon).", "r²SCAN single point with band energies, 2 runs (30 atoms, 24 k-points): 13 s (bands at 105 k-points) and 28 s (bands at 69 k-points) on 16 vCPUs.", "r²SCAN+SOC single point with band energies (30 atoms, 24 k-points, with a search for the band edges over many further k-points): 34 s on 16 vCPUs (Intel Xeon).", "Together these used 42 vCPU-minutes.", "Of these, the runs added for a study of the band edges with spin–orbit coupling (methods run: r²SCAN, r²SCAN+SOC) used 26 vCPU-minutes.", "A calculation may also rest on runs that weren't added for it."]}}